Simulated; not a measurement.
{"material": "amorphous SiO₂/largely crystalline HfO₂ with an oxide layer of U, at 10.9×10¹⁴ cations/cm²", "family": "thinner and thicker dipole layers between amorphous silica and largely crystalline hafnia", "design": {"dopant": "U", "codopant": null, "share": 50, "cations": 12}, "added_cations_1e14_per_cm2": {"U": 10.88}, "method": "Learned potentials made this structure. NEP89 quenched the two films, and PET-MAD relaxed them, and then, with every mass set to 25 u, melted the middle of the stack at 5000 K, held it at 3200 K for 4.5 ps, cooled it to 1400 K in 9 ps and then to 100 K, and relaxed it. r²SCAN at 500 eV (PAW, Γ point, dipole correction) then relaxed it for up to 12 steps, towards 0.12 eV/Å. Atoms tagged 0 stayed where the potentials put them, and those tagged 2 moved as one body. The undoped stacks' and crystalline oxides' values were calculated beforehand in the DFT code, with the same PAW files. A threshold shift is the vacuum step of a blank, which is the same stack with a layer of HfO₂, less this stack's. The blank's layer has as many cations as this one. What HSE06 adds to the blank is taken from a blank with eight. No cell was tested for whether bonds still join the silica to the hafnia.", "check_against_measurements": "At this dose the method failed its check. With La, Al and Y, mean shifts from the blank were 0.37 V off, where predicting no shift gives 0.29, though the three came out in the measured order. From the stack with no layer, which wasn't the check's zero, they were 0.20 V off. The measured values were interpolated or scaled from other doses, and the other elements and quantities are unchecked at this one. No measured shift was compared for U.", "limits": "There is no silicon channel, gate metal or fixed charge, and the layer was put at the interface by hand. The potentials have no explicit long-range electrostatics. PET-MAD's energies favour large dipoles more than r²SCAN's do, so it probably exaggerates differences between layers. The slab's free faces can set its gap. The melt's height is fixed by an assumed volume for each oxide, which the added thickness mostly repeats.", "note": "This is one small glass. Its step scatters from glass to glass by 0.6 to 1.2 V, depending on the layer, so only the mean of many is a prediction. A state's shares are as the DFT code divides it among the atoms, and another division would give other shares.", "zero_of_the_shifts": "The blank only adds HfO₂ to HfO₂, which should shift nothing, yet its vacuum step lies 0.41 ± 0.05 V from that of the stack with no layer, for an unknown cause. So the zero of these shifts is unsure by about that much, and those from the blank were mostly more negative than the measured ones. This layer's mean shift is negative from the blank and positive from the stack with no layer, so the calculation doesn't show which way it moves a threshold.", "threshold_shift_of_all_cells_V": {"mean": -0.301, "standard_error": 0.068, "cells": 117, "mean_from_the_stack_with_no_layer": 0.096}, "r2SCAN": {"vacuum_step_hafnia_less_silica_eV": -0.598, "slab_gap_eV": 1.615, "highest_filled_state_shares": {"O": 0.95, "Si": 0.0, "Hf": 0.05, "U": 0.0}, "lowest_empty_state_shares": {"O": 0.09, "Si": 0.0, "Hf": 0.0, "U": 0.91}, "threshold_shift_V": -0.951, "largest_force_left_eV_per_angstrom": 0.41, "dopants": {"U": {"effective_coordination_number": 3.99, "oxygen_bond_angstrom": 1.976, "share_of_its_oxygens_on_Si": 0.04, "share_of_its_oxygens_on_Hf": 0.57}}, "Si_O_Si_bridges": 47, "oxygens_on_one_Si": 2, "O_O_bonds": 0}, "structure_from_the_learned_potentials": {"cell_angstrom": [10.5, 10.5, 33.0], "elements": "O Si O Si O O O Si O O Si Si O O Si Si O Si O Si O O O O O O Si O O Si Si O Si O O O O O O O O O Si O Si Si Si Si O O O O O O O O Si Si O O O O Si Si O O Si O O O O Si O O Hf O Hf O O O O O O O Hf Hf O Hf O O O O O O O O O O O Hf O Hf O O O Hf Hf O Hf O Hf O O O O Hf O O O O O Hf Hf Hf O Hf O Hf O O O O O Hf Hf O Hf Hf Hf O Hf O Hf O O O O O O O O O O O O O U O O O U O U O O O O O U O O O O O U O O U U O U U U O O O O O O U O U", "tags": "100110101110011100010110001110011100100000011001011110001000101100111110121121111111111222122111222222212111222122212121222111112221211222211122111111111111111111111111111111111111111111111111", "positions_angstrom": [[1.069, 8.712, 17.186], [8.084, 5.656, 6.705], [2.458, 1.23, 7.901], [0.79, 1.745, 12.003], [4.047, 6.104, 10.027], [4.621, 7.228, 5.61], [2.561, 3.174, 9.908], [8.967, 0.831, 7.289], [3.947, 7.292, 12.365], [5.612, 8.14, 10.532], [3.059, 3.475, 11.42], [7.81, 8.662, 6.906], [7.625, 8.585, 8.54], [8.27, 6.728, 10.602], [3.102, 6.392, 11.324], [6.54, 9.105, 9.632], [8.011, 5.58, 8.333], [2.859, 3.557, 5.872], [8.404, 7.239, 6.378], [8.065, 6.61, 12.201], [5.014, 1.647, 7.348], [8.674, 8.028, 12.719], [2.227, 9.701, 19.531], [6.356, 9.006, 6.274], [0.539, 3.223, 8.07], [4.599, 8.04, 8.073], [5.978, 2.527, 11.207], [9.277, 4.376, 10.222], [6.49, 6.659, 12.557], [5.016, 5.669, 6.024], [3.93, 6.607, 8.5], [7.511, 9.704, 10.769], [1.235, 7.392, 9.317], [2.656, 4.966, 11.914], [9.648, 1.973, 6.341], [4.716, 5.544, 7.602], [0.962, 0.994, 10.547], [10.43, 6.488, 9.057], [6.643, 5.344, 5.94], [5.637, 10.237, 8.863], [2.336, 6.854, 8.257], [2.965, 3.714, 7.483], [6.07, 1.26, 8.495], [7.365, 3.204, 11.735], [5.445, 7.843, 12.131], [10.417, 3.417, 6.551], [4.815, 8.59, 6.544], [8.606, 9.454, 11.922], [9.85, 0.458, 8.584], [9.963, 9.639, 11.108], [8.028, 0.097, 12.992], [10.373, 4.366, 20.471], [1.774, 7.175, 10.836], [3.967, 4.629, 5.277], [7.546, 1.38, 7.847], [0.984, 8.976, 9.149], [6.327, 0.205, 13.013], [3.644, 0.997, 6.759], [3.87, 9.921, 6.329], [9.304, 4.615, 6.32], [4.658, 3.352, 11.627], [1.226, 3.705, 5.568], [9.041, 5.812, 9.523], [8.855, 3.851, 11.686], [8.76, 9.914, 6.501], [3.258, 1.998, 5.512], [0.19, 10.262, 9.784], [5.74, 9.194, 12.974], [6.01, 2.409, 9.609], [1.042, 6.768, 15.226], [2.205, 2.447, 12.315], [2.073, 2.758, 8.436], [3.907, 5.428, 21.595], [3.193, 9.054, 25.901], [6.769, 0.869, 23.652], [6.986, 4.779, 22.652], [1.441, 7.94, 26.187], [0.388, 0.826, 16.401], [4.931, 7.784, 24.01], [4.785, 7.725, 18.813], [6.868, 0.606, 18.666], [8.27, 2.486, 24.044], [4.733, 10.373, 20.658], [10.483, 8.931, 22.519], [3.187, 1.196, 23.582], [3.264, 6.518, 23.432], [9.798, 4.926, 23.031], [10.192, 0.027, 27.289], [8.44, 4.125, 27.716], [4.939, 4.124, 27.723], [1.478, 2.336, 24.036], [8.443, 1.319, 27.664], [1.444, 9.379, 27.713], [3.52, 2.365, 21.893], [2.021, 7.076, 19.42], [4.882, 5.269, 23.914], [10.191, 9.055, 25.9], [8.44, 9.377, 27.715], [4.941, 6.567, 27.666], [3.193, 5.274, 27.292], [10.188, 1.277, 25.705], [3.193, 0.024, 27.292], [1.438, 6.569, 27.658], [4.797, 10.47, 23.563], [1.437, 1.32, 27.662], [3.112, 0.934, 20.256], [5.002, 3.802, 22.48], [1.764, 3.892, 14.778], [6.692, 0.025, 27.292], [3.194, 3.805, 25.901], [8.44, 2.689, 26.19], [8.774, 7.158, 21.603], [6.687, 3.806, 25.902], [3.193, 1.278, 25.71], [4.942, 9.376, 27.719], [8.476, 3.452, 22.3], [6.686, 6.528, 25.71], [3.672, 7.232, 16.219], [6.689, 9.056, 25.9], [7.075, 5.824, 19.173], [10.191, 6.527, 25.705], [8.44, 7.94, 26.189], [6.69, 5.274, 27.294], [10.202, 6.903, 23.442], [5.944, 7.234, 21.652], [10.04, 8.014, 15.962], [3.222, 8.075, 22.024], [4.995, 9.051, 22.107], [1.444, 4.127, 27.715], [3.192, 6.528, 25.708], [4.945, 1.318, 27.668], [4.887, 2.468, 24.096], [8.443, 6.566, 27.659], [1.477, 8.593, 21.108], [6.548, 6.518, 23.558], [10.192, 3.803, 25.9], [4.941, 7.938, 26.191], [1.443, 2.689, 26.188], [10.192, 5.275, 27.289], [5.652, 3.972, 20.477], [5.269, 6.035, 20.041], [8.34, 7.501, 24.08], [4.94, 2.688, 26.192], [6.69, 1.28, 25.708], [2.133, 4.706, 23.319], [8.798, 5.209, 12.665], [8.063, 1.107, 15.986], [6.559, 2.143, 22.106], [0.469, 0.803, 13.271], [1.012, 6.586, 21.79], [6.878, 9.56, 22.598], [5.904, 1.124, 14.218], [8.771, 8.625, 17.358], [9.713, 9.472, 14.755], [9.175, 4.123, 17.546], [6.48, 3.312, 17.871], [0.41, 10.34, 18.264], [1.674, 5.084, 17.281], [9.22, 6.103, 15.767], [5.83, 1.001, 11.699], [0.065, 0.768, 23.514], [10.226, 2.291, 22.155], [9.582, 1.034, 14.822], [3.859, 3.218, 16.492], [9.95, 1.124, 19.033], [5.023, 0.78, 16.747], [8.165, 3.005, 20.295], [7.162, 8.607, 19.584], [5.943, 2.162, 16.081], [1.515, 7.433, 24.151], [4.464, 2.086, 19.166], [6.786, 3.681, 15.407], [2.023, 0.229, 21.898], [2.077, 1.507, 18.49], [6.608, 8.783, 17.836], [8.538, 0.25, 21.004], [10.012, 2.79, 12.042], [1.1, 4.383, 21.767], [0.382, 4.873, 15.366], [1.531, 10.332, 24.303], [8.591, 8.982, 21.328], [2.852, 7.042, 17.777], [7.683, 5.126, 17.302], [8.734, 0.031, 23.751], [2.299, 3.728, 19.874], [6.194, 9.028, 16.134], [4.055, 5.289, 18.509], [9.716, 3.102, 14.921], [6.565, 6.47, 16.74], [2.952, 3.454, 18.125], [10.301, 8.936, 19.892], [6.485, 2.184, 19.735]]}, "structure_after_r2SCAN": {"cell_angstrom": [10.5, 10.5, 33.0], "elements": "O Si O Si O O O Si O O Si Si O O Si Si O Si O Si O O O O O O Si O O Si Si O Si O O O O O O O O O Si O Si Si Si Si O O O O O O O O Si Si O O O O Si Si O O Si O O O O Si O O Hf O Hf O O O O O O O Hf Hf O Hf O O O O O O O O O O O Hf O Hf O O O Hf Hf O Hf O Hf O O O O Hf O O O O O Hf Hf Hf O Hf O Hf O O O O O Hf Hf O Hf Hf Hf O Hf O Hf O O O O O O O O O O O O O U O O O U O U O O O O O U O O O O O U O O U U O U U U O O O O O O U O U", "tags": "100110101110011100010110001110011100100000011001011110001000101100111110121121111111111222122111222222212111222122212121222111112221211222211122111111111111111111111111111111111111111111111111", "positions_angstrom": [[1.499, 7.938, 17.629], [8.084, 5.656, 6.705], [2.458, 1.23, 7.901], [0.708, 1.662, 12.08], [4.064, 6.106, 10.025], [4.621, 7.228, 5.61], [2.54, 3.13, 9.926], [8.967, 0.831, 7.289], [3.947, 7.288, 12.371], [5.623, 8.165, 10.556], [3.002, 3.429, 11.452], [7.81, 8.662, 6.906], [7.625, 8.585, 8.54], [8.258, 6.693, 10.594], [3.114, 6.38, 11.322], [6.553, 9.124, 9.648], [8.011, 5.58, 8.333], [2.859, 3.557, 5.872], [8.404, 7.239, 6.378], [8.052, 6.562, 12.192], [5.014, 1.647, 7.348], [8.67, 7.971, 12.703], [2.615, 8.965, 20.085], [6.356, 9.006, 6.274], [0.539, 3.223, 8.07], [4.599, 8.04, 8.073], [5.96, 2.471, 11.299], [9.306, 4.349, 10.251], [6.473, 6.617, 12.537], [5.016, 5.669, 6.024], [3.93, 6.607, 8.5], [7.501, 9.75, 10.796], [1.236, 7.391, 9.322], [2.673, 4.948, 11.908], [9.648, 1.973, 6.341], [4.716, 5.544, 7.602], [0.911, 0.976, 10.587], [10.43, 6.488, 9.057], [6.643, 5.344, 5.94], [5.637, 10.237, 8.863], [2.336, 6.854, 8.257], [2.965, 3.714, 7.483], [6.07, 1.26, 8.495], [7.326, 3.232, 11.732], [5.454, 7.833, 12.152], [10.417, 3.417, 6.551], [4.815, 8.59, 6.544], [8.605, 9.402, 11.925], [9.85, 0.458, 8.584], [9.94, 9.558, 11.072], [8.116, -0.052, 13.124], [10.817, 3.674, 20.984], [1.786, 7.162, 10.832], [3.967, 4.629, 5.277], [7.546, 1.38, 7.847], [0.984, 8.976, 9.149], [6.428, 0.13, 13.208], [3.644, 0.997, 6.759], [3.87, 9.921, 6.329], [9.304, 4.615, 6.32], [4.592, 3.244, 11.676], [1.226, 3.705, 5.568], [9.052, 5.779, 9.533], [8.84, 3.818, 11.714], [8.76, 9.914, 6.501], [3.258, 1.998, 5.512], [0.173, 10.247, 9.792], [5.774, 9.14, 13.056], [5.974, 2.297, 9.702], [1.265, 5.808, 15.64], [2.082, 2.474, 12.379], [2.073, 2.758, 8.436], [4.254, 4.623, 22.182], [3.553, 8.222, 26.518], [7.082, 0.073, 24.265], [7.358, 3.98, 23.26], [1.8, 7.108, 26.803], [0.542, 0.024, 16.925], [5.293, 6.971, 24.6], [5.173, 6.917, 19.558], [7.271, -0.225, 19.102], [8.619, 1.692, 24.658], [5.109, 9.664, 21.264], [10.852, 8.178, 23.125], [3.566, 0.395, 24.193], [3.607, 5.723, 24.062], [10.184, 4.121, 23.586], [10.551, -0.805, 27.906], [8.8, 3.293, 28.332], [5.299, 3.292, 28.34], [1.84, 1.49, 24.642], [8.802, 0.487, 28.281], [1.803, 8.547, 28.33], [3.918, 1.564, 22.502], [2.408, 6.369, 20.157], [5.234, 4.453, 24.504], [10.55, 8.222, 26.517], [8.799, 8.544, 28.332], [5.3, 5.735, 28.282], [3.552, 4.442, 27.908], [10.548, 0.445, 26.321], [3.553, -0.808, 27.909], [1.798, 5.736, 28.275], [5.142, 9.638, 24.154], [1.797, 0.488, 28.278], [3.491, 0.225, 20.828], [5.385, 2.986, 23.098], [1.944, 2.655, 16.453], [7.051, -0.807, 27.908], [3.553, 2.973, 26.517], [8.799, 1.857, 26.806], [9.179, 6.399, 22.201], [7.047, 2.974, 26.519], [3.552, 0.446, 26.326], [5.301, 8.543, 28.335], [8.848, 2.632, 22.929], [7.045, 5.696, 26.326], [4.091, 6.521, 16.966], [7.048, 8.224, 26.516], [7.478, 4.87, 19.81], [10.55, 5.695, 26.322], [8.799, 7.108, 26.806], [7.049, 4.442, 27.91], [10.548, 6.097, 24.046], [6.334, 6.442, 22.247], [10.499, 7.379, 16.37], [3.575, 7.295, 22.647], [5.345, 8.254, 22.682], [1.803, 3.294, 28.332], [3.552, 5.696, 26.324], [5.304, 0.486, 28.284], [5.286, 1.624, 24.699], [8.802, 5.734, 28.276], [1.852, 7.85, 21.715], [6.911, 5.711, 24.178], [10.552, 2.971, 26.517], [5.301, 7.106, 26.807], [1.802, 1.857, 26.805], [10.552, 4.442, 27.905], [6.026, 3.132, 21.101], [5.632, 5.209, 20.706], [8.696, 6.695, 24.685], [5.3, 1.855, 26.809], [7.049, 0.448, 26.324], [2.5, 3.875, 23.891], [8.762, 5.172, 12.673], [8.301, 0.4, 16.163], [6.942, 1.334, 22.706], [0.482, 0.571, 13.249], [1.395, 5.78, 22.411], [7.235, 8.79, 23.154], [6.057, 0.93, 14.519], [9.294, 8.149, 17.733], [10.182, 8.805, 15.008], [9.732, 3.319, 17.895], [7.069, 2.476, 18.499], [0.88, 9.589, 18.78], [1.96, 4.575, 18.048], [9.616, 5.517, 16.709], [5.902, 1.012, 11.963], [0.428, -0.064, 24.141], [10.613, 1.545, 22.76], [9.986, 0.357, 15.136], [4.487, 2.747, 17.134], [10.7, 0.402, 19.777], [5.397, 0.174, 17.067], [8.54, 2.157, 20.873], [7.737, 7.732, 19.977], [6.415, 1.555, 16.549], [1.865, 6.62, 24.758], [4.904, 1.308, 19.689], [7.293, 3.199, 16.122], [2.419, -0.549, 22.466], [2.631, 0.634, 18.765], [7.126, 8.168, 18.298], [8.802, -0.523, 21.476], [9.926, 2.693, 12.12], [1.501, 3.618, 22.311], [0.725, 4.05, 16.429], [1.927, 9.512, 24.864], [8.949, 8.222, 21.884], [3.291, 6.41, 18.539], [8.073, 4.382, 17.968], [9.082, -0.723, 24.298], [2.614, 2.565, 20.41], [6.677, 8.42, 16.62], [4.326, 4.485, 19.226], [10.094, 2.29, 15.217], [7.046, 5.916, 17.506], [3.327, 2.648, 18.62], [10.676, 8.222, 20.486], [6.877, 1.335, 20.344]]}, "run_times": ["melt and quench of 2 cells with the learned potential PET-MAD, 64 runs (192 atoms): 3,184 to 7,906 s each on 4 vCPUs (AMD EPYC, Intel Xeon).", "r²SCAN relaxation, 128 runs (192 atoms): 1,016 to 10,690 s each on 16 vCPUs (AMD EPYC, Intel Xeon).", "HSE06 single point, 4 runs (192 atoms): 844 to 1,442 s each on 16 vCPUs (AMD EPYC)."]}